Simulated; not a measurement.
{"formula": "Sr2ScTaO6", "space_group": "P2_1/c", "property": "point defect", "of": {"defect": "interstitial H"}, "method": {"name": "r²SCAN supercell at one k-point, searched from several starting structures in PBEsol, corrected for its size, and set against HSE06's band edges", "program": "VASP 6.6.1, with our DFT code for the band edges and the permittivity, and pydefect 0.10.1 for the correction", "known_error": "Hydrogen's levels were 0.07 eV from measured ones on average in eight semiconductors, though in wide gaps it came out deep where a shallow state is also seen; formation energies were 0.5 eV off for Schottky and Frenkel pairs, nearly all in halides, and a like calculation of neutral oxygen vacancies was 0.8 eV off."}, "notes": ["Charges from +1 to −1 were calculated, in a supercell of 80 atoms whose images lie 11.4 Å apart. There, at one mean-value k-point, away from Γ, VASP relaxed eleven defect structures with PBEsol, and then, with r²SCAN, the best at each charge that the defect held. A relaxation stops, often at its first step in the second functional, once it is predicted to gain under 4 meV more in the first or 8 meV in the second, and that gain is counted. One that runs out of steps may have up to 50 meV left. The size correction (after Kumagai and Oba) uses a static permittivity of 30 to 36 by axis.", "Only its likeliest places were calculated, so a lower one may have been missed. Only the nearest neighbours are listed, so longer bonds may be left out. In such a compound of Ta, HSE06's gap may be too wide as well as too narrow, and the levels' depths err with it. The edges' error also passes into the formation energies of charged states, and of those with a shallow or localised carrier.", "The remaining notes are on the crystal's structure and ground state.", "In a wide-gap oxide of Ti, V, Nb, Ta, Mo or W, the gap in r²SCAN is typically 0 to 15% below the measured edge of absorption, by our tests."], "caution": "Some of these results are doubtful; see the notes after them.", "values": {"host_band_gap_eV": 5.09, "stable_charges": [1, -1], "transition_levels": [{"charges": "+1/-1", "above_valence_band_eV": 4.12, "below_conduction_band_eV": 0.97}], "formation_energy_with_fermi_level_at_valence_band_top_eV": {"+1": -1.64, "-1": 6.6}, "formation_energy_with_fermi_level_in_mid_gap_eV": 0.9, "growth_for_these_energies": {"favours_the_defect": "most", "chemical_potentials_from_elements_at_0_K_eV": {"H": -0.71}, "in_equilibrium_with": ["H₂ gas at 1000 K and 1 bar"]}}, "structure": {"cell": {"a": 5.703, "b": 5.704, "c": 9.862, "beta": 125.28}, "sites": [["Sr", "4e", 0.2539, 0.0201, 0.7499], ["Sc", "2a", 0, 0, 0], ["Ta", "2d", 0.5, 0, 0.5], ["O", "4e", 0.197, 0.0098, 0.2569], ["O", "4e", 0.2619, 0.7173, 0.0309], ["O", "4e", 0.3153, 0.2299, 0.0316]], "relaxed_in": "r²SCAN", "starting_structure": "a calculated one from the Materials Project"}, "ground_state": {"method": "r²SCAN", "program": "our DFT code", "energy_above_hull_meV_per_atom": 0, "magnetic_order": "none"}, "notes_on_the_results": {"notes": ["Aligned by the mean electrostatic potential, HSE06's valence-band top lies 0.72 eV below r²SCAN's, and its conduction-band bottom 0.34 eV above r²SCAN's, whose gap is 4.03 eV with the supercell's settings. These values leave out spin–orbit coupling, which narrows the ground state's gap by 0.06 eV. Unless it is said below, a deep level stays put while those edges move, so its depth changes by that edge's shift.", "The level (+1/−1) takes more than one electron at once (negative U), and there the charge 0 lies 0.70 eV higher with its electron self-trapped (and its self-interaction taken out).", "At a charge of +1, it has 1 O at 0.99 Å. At a charge of −1, it has 1 Ta at 1.83 Å, 2 O at 2.09 to 2.13 Å and 2 Sr at 2.31 to 2.34 Å.", "These further numbers aren't settled. The distortion that traps the electron costs 0.96 eV, so that its light would peak at 3.86 eV.", "With the Fermi level at the valence-band top, the formation energy is 3.17 eV at a charge of 0. By these runs that charge is never stable.", "H₂ is taken as no richer than at 1000 K and 1 bar, and all else is at 0 K. Steam and hydrogen's other gaseous compounds are counted only as solids at 0 K, so in a crystal that hydrogen reduces easily the true formation energy is higher. With the Fermi level less than 1.64 eV above the valence-band top its energy is below zero, so it would form until it had pushed the Fermi level back."]}, "run_times": {"this_property": ["Our DFT code, r²SCAN single point (20 atoms, 36 k-points): 6 s on 4 vCPUs (Intel Xeon 6975P-C).", "Our DFT code, HSE06 single point with band energies (20 atoms, 24 k-points, bands at 3 k-points): 56 s on 16 vCPUs (AMD EPYC).", "Our DFT code, r²SCAN single point with band energies (20 atoms, 80 k-points, bands at 4 k-points): 27 s on 4 vCPUs (Intel Xeon).", "Our DFT code, r²SCAN DFPT Γ-point phonons, permittivity and Born charges with their ground state (20 atoms, 36 k-points, further k-points of its own for the field's response): 39 s on 16 vCPUs (AMD EPYC).", "pydefect, finite-size charge corrections, 18 runs: 2 to 4 s each on 4 vCPUs (Intel Xeon), summing to 46 s.", "Its runs, timed or not, include those on the perfect crystal, and any on an element, but not those behind its hull of competing phases."]}}